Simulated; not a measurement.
{"material": "amorphous SiO₂/largely crystalline HfO₂ with an oxide layer of 50% Be and 50% Ce", "family": "dipole layers between amorphous silica and largely crystalline hafnia", "design": {"dopant": "Be", "codopant": "Ce", "share": 50}, "added_cations_1e14_per_cm2": {"Be": 3.63, "Ce": 3.63}, "method": "Learned potentials made this structure. NEP89 quenched the two films, and PET-MAD relaxed them, and then, with every mass set to 25 u, melted the middle of the stack at 5000 K, held it at 3200 K for 4.5 ps, cooled it to 1400 K in 9 ps and then to 100 K, and relaxed it. r²SCAN at 500 eV (PAW, Γ point, dipole correction) then relaxed it for up to 12 steps, towards 0.12 eV/Å. Atoms tagged 0 stayed where the potentials put them, and those tagged 2 moved as one body. The undoped stacks' and crystalline oxides' values were calculated beforehand in the DFT code, with the same PAW files. A threshold shift is the vacuum step of a blank, which is the same stack with a layer of HfO₂, less this stack's.", "check_against_measurements": "This method missed its check: for six elements, differences between mean shifts were 0.32 V off, where 0.25 was allowed and predicting no change gives 0.44. That supports a large change's direction, and not its size. The other quantities are unchecked. No measured shift was compared for Be. No measured shift was compared for Ce.", "limits": "There is no silicon channel, gate metal or fixed charge, and the layer was put at the interface by hand. The potentials have no explicit long-range electrostatics. PET-MAD's energies favour large dipoles more than r²SCAN's do, so it probably exaggerates differences between layers. The slab's free faces can set its gap. The melt's height is fixed by an assumed volume for each oxide, which the added thickness mostly repeats.", "note": "This is one small glass. Its step scatters from glass to glass by 0.6 to 1.2 V, depending on the layer, so only the mean of many is a prediction. A state's shares are as the DFT code divides it among the atoms, and another division would give other shares.", "zero_of_the_shifts": "The blank only adds HfO₂ to HfO₂, which should shift nothing, yet its vacuum step lies 0.26 ± 0.05 V from that of the stack with no layer, for an unknown cause. So the zero of these shifts is unsure by about that much, and those from the blank were mostly more negative than the measured ones.", "threshold_shift_of_all_cells_V": {"mean": -0.338, "standard_error": 0.061, "cells": 125, "mean_from_the_stack_with_no_layer": -0.088}, "r2SCAN": {"vacuum_step_hafnia_less_silica_eV": -0.786, "slab_gap_eV": 1.062, "highest_filled_state_shares": {"Si": 0.0, "O": 0.94, "Hf": 0.05, "Ce": 0.0, "Be": 0.0}, "lowest_empty_state_shares": {"Si": 0.0, "O": 0.04, "Hf": 0.0, "Ce": 0.96, "Be": 0.0}, "threshold_shift_V": -0.374, "largest_force_left_eV_per_angstrom": 0.064, "dopants": {"Be": {"effective_coordination_number": 3.1, "oxygen_bond_angstrom": 1.568, "share_of_its_oxygens_on_Si": 0.45, "share_of_its_oxygens_on_Hf": 0.55}, "Ce": {"effective_coordination_number": 5.14, "oxygen_bond_angstrom": 2.232, "share_of_its_oxygens_on_Si": 0.52, "share_of_its_oxygens_on_Hf": 0.62}}, "Si_O_Si_bridges": 40, "oxygens_on_one_Si": 16, "O_O_bonds": 0}, "structure_from_the_learned_potentials": {"cell_angstrom": [10.5, 10.5, 29.0], "elements": "Si Si O O Si O Si O Si Si O O O O O O Si O O Si O O Si O O O O O Si O O O O Si O O Si Si O O Si O Si Si O O Si Si O O O O O O Si O O O O O O O Si O O Si O Si Si O O Si O O O O O O Hf O Hf O O O Hf O O O O O O O Hf O O Hf O O O Hf O Hf Hf Hf Hf O Hf O Hf Hf O Hf O O O O O Hf O O Hf Hf O O Hf Hf O O O O O O O O O Hf Hf O O O Hf O Hf Hf Ce Ce O Be O O O O Be O Be Ce Ce O O O O O O Be", "tags": "01010000111000011101111001001111111001100001110001010110001110011110111022211112211121111122122211112122122121122121211221212111121112221121111211111111111111111111", "positions_angstrom": [[4.026, 0.804, 6.229], [6.804, 5.618, 14.31], [7.85, 9.579, 5.383], [4.418, 6.602, 12.054], [6.425, 9.243, 6.141], [7.815, 1.216, 8.597], [9.622, 6.257, 6.058], [5.628, 2.714, 8.876], [4.638, 7.674, 10.881], [0.948, 1.599, 11.223], [7.666, 6.133, 10.075], [0.784, 2.546, 5.538], [5.471, 4.987, 5.589], [0.204, 5.222, 5.358], [9.85, 6.064, 7.677], [5.429, 7.442, 9.484], [7.002, 2.238, 9.595], [1.769, 9.494, 9.014], [6.724, 6.075, 7.65], [6.32, 6.136, 9.19], [0.039, 4.377, 9.781], [3.356, 3.327, 10.104], [9.397, 3.764, 10.707], [9.876, 7.841, 5.711], [8.093, 5.905, 5.549], [2.061, 8.653, 13.235], [2.8, 4.302, 5.477], [1.184, 4.244, 7.551], [7.952, 6.029, 11.662], [6.644, 1.681, 11.09], [1.373, 6.617, 9.111], [1.678, 1.481, 9.784], [4.184, 0.984, 11.826], [4.514, 3.846, 9.181], [5.416, 4.993, 9.857], [3.598, 0.368, 7.762], [8.024, 10.09, 8.506], [1.692, 8.088, 9.82], [6.621, 6.12, 17.139], [4.524, 2.376, 6.073], [1.084, 0.961, 5.841], [5.212, 10.276, 5.757], [9.383, 9.387, 5.953], [7.3, 9.042, 11.497], [10.024, 2.379, 11.271], [0.73, 0.165, 11.875], [1.238, 4.073, 5.939], [2.177, 0.593, 8.551], [4.113, 4.438, 7.73], [3.24, 3.182, 14.899], [6.049, 7.687, 5.742], [3.164, 8.146, 10.508], [2.629, 0.649, 5.361], [7.937, 9.515, 10.061], [5.503, 1.866, 12.251], [6.734, 9.429, 7.743], [9.28, 9.691, 7.558], [1.032, 0.646, 7.429], [8.059, 3.443, 9.866], [2.85, 8.178, 17.738], [0.603, 8.212, 11.06], [10.432, 10.447, 5.26], [4.257, 4.004, 6.173], [5.638, 8.857, 11.516], [7.992, 4.678, 14.969], [0.752, 9.149, 12.39], [7.562, 9.851, 12.86], [0.467, 5.274, 8.571], [3.432, 1.848, 15.834], [8.07, 7.634, 11.993], [1.967, 2.433, 12.171], [6.55, 6.152, 6.056], [5.554, 9.942, 22.928], [8.02, 8.522, 21.586], [3.004, 10.065, 23.041], [4.71, 3.301, 12.255], [2.886, 5.028, 16.928], [0.397, 1.37, 21.099], [6.242, 5.13, 18.86], [0.027, 10.093, 23.084], [9.856, 1.519, 22.732], [9.358, 6.832, 14.28], [0.302, 8.27, 21.018], [7.212, 6.831, 19.588], [9.623, 4.856, 22.599], [4.085, 0.22, 18.825], [6.003, 1.507, 13.739], [6.913, 0.098, 19.351], [7.104, 1.826, 17.526], [0.17, 4.84, 20.855], [3.116, 6.723, 22.969], [8.044, 4.67, 21.415], [5.497, 1.541, 18.772], [0.619, 3.182, 22.878], [8.489, 6.548, 23.059], [6.776, 10.127, 21.358], [8.613, 1.4, 15.531], [0.513, 2.495, 14.674], [5.516, 5.151, 20.936], [9.812, 4.803, 18.872], [5.584, 1.466, 21.123], [4.257, 8.782, 18.985], [4.259, 8.405, 22.48], [1.949, 3.178, 21.352], [8.656, 0.436, 17.63], [2.772, 8.432, 21.066], [1.66, 10.128, 21.435], [4.675, 8.719, 15.046], [4.311, 1.219, 22.732], [0.973, 1.442, 18.468], [9.243, 9.113, 18.467], [9.681, 8.198, 22.636], [0.429, 6.608, 22.94], [5.339, 8.563, 20.768], [2.849, 4.97, 21.125], [1.608, 4.565, 13.588], [5.836, 1.909, 23.74], [3.058, 4.866, 18.827], [4.847, 3.571, 18.837], [8.706, 3.128, 23.44], [6.985, 6.497, 21.542], [7.725, 7.798, 17.809], [8.095, 1.038, 22.011], [1.954, 3.151, 19.361], [4.378, 5.106, 22.634], [8.258, 8.565, 14.289], [1.349, 10.046, 19.25], [3.142, 0.577, 14.886], [9.559, 6.624, 18.14], [3.535, 3.183, 22.803], [0.246, 5.507, 15.609], [5.746, 8.501, 17.75], [2.839, 6.597, 14.808], [5.607, 6.935, 22.916], [2.789, 1.314, 21.211], [1.742, 6.632, 21.371], [1.46, 3.948, 15.902], [7.988, 4.192, 18.716], [6.067, 4.461, 23.42], [1.553, 6.384, 19.257], [0.882, 7.325, 14.732], [9.571, 1.611, 18.894], [0.689, 8.185, 18.336], [6.896, 2.976, 22.501], [4.436, 6.97, 16.357], [4.046, 9.787, 13.529], [4.445, 6.321, 18.748], [3.442, 2.53, 11.443], [0.62, 8.226, 16.372], [8.047, 9.134, 16.186], [10.201, 8.975, 13.609], [9.159, 4.939, 11.811], [9.334, 5.493, 15.016], [6.854, 5.423, 12.679], [1.33, 3.047, 13.473], [6.841, 2.506, 15.518], [3.659, 5.011, 13.326], [0.075, 0.656, 16.779], [6.803, 7.195, 14.6], [4.878, 1.801, 16.574], [2.267, 2.123, 16.936], [5.386, 5.012, 14.836], [0.242, 3.716, 17.537], [10.186, 1.483, 15.508]]}, "structure_after_r2SCAN": {"cell_angstrom": [10.5, 10.5, 29.0], "elements": "Si Si O O Si O Si O Si Si O O O O O O Si O O Si O O Si O O O O O Si O O O O Si O O Si Si O O Si O Si Si O O Si Si O O O O O O Si O O O O O O O Si O O Si O Si Si O O Si O O O O O O Hf O Hf O O O Hf O O O O O O O Hf O O Hf O O O Hf O Hf Hf Hf Hf O Hf O Hf Hf O Hf O O O O O Hf O O Hf Hf O O Hf Hf O O O O O O O O O Hf Hf O O O Hf O Hf Hf Ce Ce O Be O O O O Be O Be Ce Ce O O O O O O Be", "tags": "01010000111000011101111001001111111001100001110001010110001110011110111022211112211121111122122211112122122121122121211221212111121112221121111211111111111111111111", "positions_angstrom": [[4.026, 0.804, 6.229], [7.242, 5.738, 14.454], [7.85, 9.579, 5.383], [4.719, 6.775, 12.057], [6.425, 9.243, 6.141], [7.815, 1.216, 8.597], [9.622, 6.257, 6.058], [5.628, 2.714, 8.876], [4.802, 7.819, 10.855], [1.084, 1.72, 11.215], [7.727, 6.1, 10.103], [0.784, 2.546, 5.538], [5.471, 4.987, 5.589], [0.204, 5.222, 5.358], [9.85, 6.064, 7.677], [5.622, 7.547, 9.492], [7.027, 2.26, 9.573], [1.799, 9.518, 9.057], [6.724, 6.075, 7.65], [6.392, 6.173, 9.2], [0.077, 4.379, 9.788], [3.409, 3.412, 10.129], [9.438, 3.751, 10.702], [9.876, 7.841, 5.711], [8.093, 5.905, 5.549], [2.395, 8.806, 13.186], [2.8, 4.302, 5.477], [1.184, 4.244, 7.551], [8.049, 6.052, 11.681], [6.714, 1.723, 11.08], [1.372, 6.636, 9.122], [1.759, 1.566, 9.748], [4.299, 1.125, 11.962], [4.553, 3.889, 9.178], [5.44, 5.058, 9.833], [3.598, 0.368, 7.762], [8.024, 10.09, 8.506], [1.778, 8.087, 9.828], [7.37, 6.403, 17.141], [4.524, 2.376, 6.073], [1.084, 0.961, 5.841], [5.212, 10.276, 5.757], [9.383, 9.387, 5.953], [7.464, 9.094, 11.508], [10.095, 2.378, 11.264], [1.022, 0.27, 11.86], [1.238, 4.073, 5.939], [2.177, 0.593, 8.551], [4.113, 4.438, 7.73], [3.76, 3.368, 14.96], [6.049, 7.687, 5.742], [3.299, 8.115, 10.418], [2.629, 0.649, 5.361], [8.054, 9.52, 10.046], [5.645, 2.01, 12.279], [6.734, 9.429, 7.743], [9.28, 9.691, 7.558], [1.032, 0.646, 7.429], [8.11, 3.449, 9.837], [3.59, 8.553, 17.716], [0.794, 8.254, 11.146], [10.432, 10.447, 5.26], [4.257, 4.004, 6.173], [5.789, 9.026, 11.494], [8.506, 4.83, 14.973], [1.043, 9.271, 12.394], [7.814, 9.924, 12.834], [0.467, 5.274, 8.571], [3.96, 2.046, 15.898], [8.21, 7.658, 11.979], [2.053, 2.632, 12.148], [6.55, 6.152, 6.056], [6.332, 10.34, 22.929], [8.797, 8.92, 21.587], [3.782, 10.463, 23.042], [4.878, 3.453, 12.222], [3.399, 5.337, 16.922], [1.167, 1.786, 21.073], [6.92, 5.457, 18.868], [0.805, 10.491, 23.086], [10.633, 1.917, 22.733], [9.791, 7.035, 14.366], [1.068, 8.654, 21.019], [7.926, 7.162, 19.583], [10.4, 5.254, 22.6], [4.804, 0.523, 18.942], [6.262, 1.707, 13.733], [7.617, 0.442, 19.334], [7.692, 2.165, 17.505], [0.935, 5.239, 20.858], [3.893, 7.121, 22.97], [8.822, 5.068, 21.416], [6.149, 1.894, 18.837], [1.397, 3.58, 22.879], [9.266, 6.946, 23.06], [7.553, 10.525, 21.36], [9.103, 1.562, 15.468], [0.952, 2.773, 14.735], [6.288, 5.518, 20.941], [10.429, 5.098, 18.961], [6.361, 1.864, 21.124], [5.006, 9.09, 19.016], [5.036, 8.803, 22.481], [2.726, 3.576, 21.354], [9.232, 0.742, 17.729], [3.549, 8.83, 21.067], [2.438, 10.526, 21.436], [5.348, 9.088, 15.064], [5.088, 1.617, 22.733], [1.518, 1.825, 18.571], [9.918, 9.419, 18.463], [10.459, 8.596, 22.638], [1.206, 7.006, 22.942], [6.13, 8.929, 20.781], [3.627, 5.368, 21.126], [2.13, 4.792, 13.652], [6.614, 2.307, 23.741], [3.713, 5.235, 18.801], [5.513, 3.915, 18.828], [9.484, 3.526, 23.442], [7.762, 6.895, 21.543], [8.454, 8.051, 17.803], [8.872, 1.436, 22.012], [2.632, 3.535, 19.37], [5.156, 5.504, 22.635], [8.632, 8.732, 14.295], [2.022, 10.422, 19.254], [3.593, 0.744, 15.02], [10.288, 6.906, 18.203], [4.313, 3.581, 22.804], [0.753, 5.711, 15.643], [6.444, 8.794, 17.747], [3.412, 6.966, 14.822], [6.385, 7.333, 22.917], [3.566, 1.712, 21.212], [2.52, 7.03, 21.372], [1.999, 4.161, 15.974], [8.626, 4.461, 18.792], [6.845, 4.859, 23.421], [2.332, 6.816, 19.277], [1.358, 7.533, 14.777], [10.106, 1.89, 19.016], [1.396, 8.547, 18.364], [7.674, 3.374, 22.502], [5.083, 7.353, 16.356], [4.36, 9.943, 13.59], [5.141, 6.65, 18.697], [3.546, 2.735, 11.499], [1.263, 8.49, 16.391], [8.625, 9.327, 16.163], [10.548, 9.176, 13.656], [9.221, 4.92, 11.818], [9.827, 5.684, 15.057], [7.032, 5.49, 12.825], [1.632, 3.333, 13.476], [7.33, 2.633, 15.475], [4.193, 5.232, 13.48], [0.602, 1.03, 16.865], [7.192, 7.328, 14.658], [5.428, 1.994, 16.602], [2.835, 2.383, 17.017], [5.876, 5.128, 15.084], [0.811, 3.947, 17.637], [10.67, 1.726, 15.542]]}, "run_times": ["melt and quench of 2 cells with the learned potential PET-MAD, 64 runs (164 atoms): 2,115 to 5,025 s each on 4 vCPUs (AMD EPYC, Intel Xeon).", "r²SCAN relaxation, 128 runs (164 atoms): 393 to 2,494 s each on 16 vCPUs (AMD EPYC, Intel Xeon).", "HSE06 single point, 4 runs (164 atoms): 397 to 763 s each on 16 vCPUs (AMD EPYC)."]}